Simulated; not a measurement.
{"formula": "LiCa3RuO6", "space_group": "R-3c", "property": "relaxed structure and formation energy", "method": {"name": "r²SCAN", "program": "dft", "known_error": "On oxides and halides in our tests, it missed measured formation enthalpies by 0.07 eV per atom and volumes by 1% on average. Its competing phases and elements may have used any of our builds. Put on one zero, their energies agreed within 0.13 meV per atom in nine of ten, but about one magnetic run in fifty ended in another state."}, "notes": ["A learned potential took the relaxation's first steps, and DFT finished it. No distortion of lower symmetry was looked for, except any that an order of spins or orbitals brings, so the crystal may be unstable against one.", "The hull is built from a list of measured and predicted phases of these elements, in the same method. Most of those were relaxed by a learned potential and then loosely by DFT, which in a few left the potential's cell as it was.", "In our tests the cohesive energies of 22 transition metals missed by 0.4 eV per atom on average, and a compound carries its elements' errors in proportion.", "The formation energy is relative to bcc Li, fcc Ca, hcp Ru and O₂ molecules.", "Our list of phases has no other structure of this formula, so none was compared.", "The calculation leaves out spin–orbit coupling, which is strong on Ru, and can change or remove the moments, and with them the order and any gap.", "r²SCAN can choose the wrong magnetic order, or give one to a crystal that really has none."], "caution": "Some of these results are doubtful; see the notes after them.", "values": {"formation_energy_eV_per_atom": -2.517, "energy_above_hull_meV_per_atom": 0, "cohesive_energy_eV_per_atom": 5.35, "band_gap_eV": 1.55, "gap_is_direct": true, "least_direct_gap_eV": 1.55, "density_g_per_cm3": 4.11, "volume_Å3_per_atom": 11.92, "magnetic_order": "antiferromagnetic", "kind_of_order_is_decided_in_this_method": true, "net_moment_μB_per_formula_unit": 0.0, "dimensions_of_bonding": 3, "is_polar": false, "nearest_neighbours_Å": {"Ru–O": 1.95, "Li–O": 2.21, "Ca–O": 2.32}, "neighbours": {"Li": "6 O at 2.21 Å [distorted LiO₆ trigonal prism]", "Ca": "8 O (2 at 2.32, 4 at 2.46 and 2 at 2.71 Å)", "Ru": "6 O at 1.95 Å [RuO₆ octahedron]", "O": "1 Ru at 1.95 Å, 1 Li at 2.21 Å and 4 Ca (1 at 2.32, 2 at 2.46 and 1 at 2.71 Å)"}, "shortest_distances_of_other_pairs_Å": {"Li–Ru": 2.68, "Ca–Ru": 3.1, "Li–Ca": 3.29, "Ca–Ca": 3.46}, "lowest_mixture_of_other_formulas": [{"formula": "Ca4Ru2O9", "space_group": "P2_1/c", "share_of_atoms": 0.455, "formation_energy_eV_per_atom": -2.36, "structure_is_by_analogy": true}, {"formula": "CaO", "space_group": "Fm-3m", "share_of_atoms": 0.303, "formation_energy_eV_per_atom": -3.219, "structure_is_from": "the Materials Project"}, {"formula": "Li3RuO4", "space_group": "P2/c", "share_of_atoms": 0.242, "formation_energy_eV_per_atom": -1.808, "structure_is_from": "the Materials Project"}], "energy_above_that_mixture_meV_per_atom": -31}, "structure": {"cell": {"a": 9.213, "c": 10.705}, "sites": [["Li", "6a", 0, 0, 0.25], ["Ca", "18e", 0.3567, 0, 0.25], ["Ru", "6b", 0, 0, 0], ["O", "36f", 0.0281, 0.1842, 0.3939]], "relaxed_in": "r²SCAN", "before_relaxation": {"source": "a calculated one from the Materials Project", "space_group": "R-3c", "cell": {"a": 9.318, "c": 10.836}, "sites": [["Li", "6a", 0, 0, 0.25], ["Ca", "18e", 0.3554, 0, 0.25], ["Ru", "6b", 0, 0, 0], ["O", "36f", 0.0292, 0.1853, 0.3938]]}}, "notes_on_the_results": {"notes": ["Through its 6 O, Li shares faces with 2 Ru, edges with 9 Ca, and corners with 6 Ca. Through its 8 O, Ca shares faces with 4 Ca and 2 Ru, edges with 3 Li and 4 Ca, and corners with 2 Li, 4 Ca and 2 Ru. Through its 6 O, Ru shares faces with 2 Li and 6 Ca, and corners with 6 Ca.", "The relaxed crystal is itself among the listed phases, one from the Materials Project, and the Materials Project or the COD lists a sample in its space group.", "The band gap is direct, at the zone-boundary point k = (0.5, 0, 0.5). Here k is in the reciprocal axes of the conventional cell.", "Without a U, the gap in r²SCAN of a compound with moments on an open d shell can be several times too narrow."]}, "run_times": {"relaxation_and_ground_state": ["The learned potential PET-MAD, first guess at the structure, which DFT may not use (22 atoms): 14 s on 4 vCPUs (AMD EPYC).", "r²SCAN single point, 3 runs (22 atoms): from 14 s (108 k-points, light settings) to 24 s (100 k-points, spin-polarised, light settings) on 4 vCPUs (AMD EPYC), summing to 58 s.", "r²SCAN single point, 10 runs (spin-polarised): from 8 s (22 atoms, 108 k-points, light settings) to 40 s (44 atoms, 64 k-points, light settings) on 16 vCPUs, summing to 2.9 min.", "r²SCAN relaxation (22 atoms, 108 k-points, spin-polarised, 5 steps): 13 s on 16 vCPUs (AMD EPYC).", "r²SCAN single point with band energies, 2 runs (22 atoms, 175 k-points, spin-polarised): 16 s (bands at 10 k-points) and 20 s (bands at 47 k-points) on 16 vCPUs (AMD EPYC).", "Together these used 63 vCPU-minutes."]}}